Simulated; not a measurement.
{"formula": "CuSi2P3", "space_group": "Cc", "property": "Seebeck coefficient against doping and temperature", "of": {"carriers": "electrons"}, "method": {"name": "Boltzmann equation at a constant relaxation time, on r²SCAN's bands with spin–orbit coupling", "program": "The DFT code and BoltzTraP2 26.3.1", "known_error": "In our tests on 18 doped crystals with gaps under 1 eV in r²SCAN, it missed 76 measured coefficients by 24 μV/K in the median, and nine in ten by under 100."}, "notes": ["BoltzTraP2 interpolated the bands from 530 k-points that symmetry leaves distinct, and misses further points near the edges by about 2 meV.", "The undoped values hang on the gap, and the coefficient above all on the assumption that electrons and holes have the same relaxation time. At 300 K they hold only for a perfect crystal, since a real one's defects can outnumber so few carriers.", "Each mass is that of one parabolic band with as many electrons and the same conductivity or Seebeck coefficient. Those are of the electrons alone, and count the undoped crystal's own among them.", "While one sign of carrier conducts, the coefficient depends on how the relaxation time changes with energy, and not on its length. The second set of values has scattering in proportion to the density of states, which in doped crystals missed measurements by more, nearly always falling short, and sometimes had the wrong sign.", "Doping only moves the Fermi level in the static crystal's bands, which is crude at 10²¹ per cm³. Phonon drag and polarons are left out, and whether the crystal can be so doped or so heated isn't calculated."], "caution": "Some of these results are doubtful; see the notes after them.", "values": {"net_doping_per_cm3": [1e+18, 1e+19, 1e+20, 1e+21], "seebeck_coefficient_microvolt_per_K": {"300 K": [-465, -270, -111, -36], "600 K": [-398, -378, -202, -74], "900 K": [-124, -298, -259, -108]}, "seebeck_coefficient_with_scattering_by_density_of_states_microvolt_per_K": {"300 K": [-416, -224, -58, -15], "600 K": [-411, -301, -119, -32], "900 K": [-191, -273, -171, -51]}, "seebeck_coefficient_by_axis_microvolt_per_K": {"best conducting": {"300 K": [-464, -269, -104, -35], "600 K": [-386, -366, -188, -71], "900 K": [-92, -281, -246, -104]}, "second": {"300 K": [-458, -263, -104, -43], "600 K": [-519, -369, -192, -87], "900 K": [-22, -384, -249, -124]}, "third": {"300 K": [-552, -362, -239, -30], "600 K": [-213, -506, -311, -66], "900 K": [-360, -257, -329, -99]}}, "conductivity_over_relaxation_time_1e18_per_ohm_m_s": {"300 K": [0.075, 0.75, 7.3, 59], "600 K": [0.1, 0.71, 6.9, 56], "900 K": [0.68, 0.97, 6.4, 53]}, "conductivity_over_relaxation_time_by_axis_1e18_per_ohm_m_s": {"best conducting": {"300 K": [0.16, 1.6, 15, 97], "600 K": [0.21, 1.4, 14, 94], "900 K": [1.3, 1.8, 12, 90]}, "second": {"300 K": [0.06, 0.59, 5.4, 42], "600 K": [0.068, 0.53, 4.9, 39], "900 K": [0.37, 0.61, 4.4, 37]}, "third": {"300 K": [0.0059, 0.062, 1.1, 37], "600 K": [0.032, 0.17, 2.3, 35], "900 K": [0.34, 0.45, 3.0, 33]}}, "undoped_seebeck_coefficient_microvolt_per_K": {"300 K": -156, "600 K": -103, "900 K": -92}, "undoped_seebeck_coefficient_with_scattering_by_density_of_states_microvolt_per_K": {"300 K": -531, "600 K": -279, "900 K": -171}, "undoped_seebeck_coefficient_by_axis_microvolt_per_K": {"best conducting": {"300 K": -157, "600 K": -78, "900 K": -58}, "second": {"300 K": -887, "600 K": -495, "900 K": 8}, "third": {"300 K": 812, "600 K": 198, "900 K": -349}}, "undoped_conductivity_over_relaxation_time_1e18_per_ohm_m_s": {"300 K": 0.00016, "600 K": 0.069, "900 K": 0.67}, "undoped_conductivity_over_relaxation_time_by_axis_1e18_per_ohm_m_s": {"best conducting": {"300 K": 0.00034, "600 K": 0.14, "900 K": 1.3}, "second": {"300 K": 8.1e-05, "600 K": 0.033, "900 K": 0.37}, "third": {"300 K": 6.1e-05, "600 K": 0.032, "900 K": 0.32}}, "undoped_carriers_of_each_sign_per_cm3": {"300 K": 1300000000000000.0, "600 K": 5.8e+17, "900 K": 6.1e+18}, "fermi_level_above_the_conduction_band_bottom_eV": {"300 K": [-0.08, -0.01, 0.09, 0.31], "600 K": [-0.2, -0.09, 0.05, 0.3], "900 K": [-0.23, -0.17, 0.0, 0.28]}, "conductivity_mass_in_electron_masses": {"300 K": [0.38, 0.38, 0.39, 0.48], "600 K": [0.4, 0.4, 0.41, 0.5], "900 K": [0.43, 0.43, 0.44, 0.53]}, "seebeck_mass_in_electron_masses": {"300 K": [0.8, 0.8, 0.88, 1.2], "600 K": [0.96, 0.97, 1.1, 1.3], "900 K": [1.1, 1.1, 1.2, 1.3]}, "highest_power_factor_over_relaxation_time_1e10_W_per_m_K2_s": {"300 K": 14, "600 K": 38, "900 K": 65}, "doping_at_that_power_factor_per_cm3": {"300 K": 4e+20, "600 K": 4e+20, "900 K": 6e+20}, "seebeck_coefficient_at_that_power_factor_microvolt_per_K": {"300 K": -74, "600 K": -120, "900 K": -139}, "with_a_coefficient_of_at_least_100_microvolt_per_K": {"highest_power_factor_over_relaxation_time_1e10_W_per_m_K2_s": {"300 K": 9.6}, "doping_at_that_power_factor_per_cm3": {"300 K": 1e+20}, "seebeck_coefficient_at_that_power_factor_microvolt_per_K": {"300 K": -101}}, "gap_of_these_bands_eV": 0.52}, "structure": {"cell": {"a": 6.383, "b": 11.104, "c": 6.389, "beta": 109.06}, "sites": [["Cu", "4a", 0, 0.0859, 0], ["Si", "4a", 0.0054, 0.249, 0.497], ["Si", "4a", 0.4834, 0.0824, 0.4958], ["P", "4a", 0.1176, 0.0832, 0.3729], ["P", "4a", 0.1245, 0.2526, 0.8769], ["P", "4a", 0.1267, 0.4183, 0.374]], "relaxed_in": "r²SCAN", "starting_structure": "a calculated one from the Alexandria database"}, "ground_state": {"method": "r²SCAN", "program": "dft", "energy_above_hull_meV_per_atom": 0, "magnetic_order": "none"}, "notes_on_the_results": {"notes": ["The undoped crystal's own electrons and holes change the coefficient by 10 μV/K or more up to 10¹⁸ per cm³ at 600 K and up to 10¹⁹ at 900 K, and the second set's often at heavier doping and lower temperature too. Those values hang on the gap, and on giving electrons and holes the same relaxation time. r²SCAN usually makes a gap too narrow. HSE06 gives these bands a gap of 0.98 eV.", "The bands have a gap of 0.52 eV, against a gap of 0.52 eV without spin–orbit coupling.", "Within 0.3 eV of their bottom, the conduction bands have minima at the zone-boundary point k = (0, 1, 0) (one valley) and at the zone-boundary point k = (0.5, 0.5, −0.5) (2 valleys, 0.15 eV higher). Here k is in the reciprocal axes of the conventional cell. Valleys with a barrier of under 15 meV between them count as one.", "The values without an axis are for grains of all orientations side by side. In so low a symmetry the axes are the conductivity's principal ones, which are found anew at each doping and temperature. It can conduct under 5% as well along the third as it does at best, so the coefficient there is of little use, and a few carriers of the other sign can set it.", "The highest power factor is sought among the dopings of 10¹⁷ to 10²¹ per cm³ that give the coefficient the carriers' own sign, and leave the Fermi level within 0.5 eV of the gap. At 300 K its coefficient is under 100 μV/K in size, so the carriers' own conduction of heat would leave a poor thermoelectric.", "The remaining notes are on the crystal's structure and ground state.", "At its size, the gap in r²SCAN is typically 20 to 40% too narrow, by our tests, and can be under half the real one."]}, "run_times": {"this_property": ["r²SCAN+SOC single point with band energies, 4 runs (12 atoms, 100 k-points): from 17 s (bands at 5 k-points) to 95 s (bands at 236 k-points) on 16 vCPUs (AMD EPYC), summing to 3.9 min.", "BoltzTraP2, band interpolation and Boltzmann transport (12 atoms, 18 bands, 530 irreducible k-points): 34 s on 4 vCPUs (AMD EPYC).", "BoltzTraP2, band interpolation and search for valleys (12 atoms, 18 bands, 530 irreducible k-points): 31 s on 4 vCPUs (AMD EPYC).", "Together these used 66 vCPU-minutes."]}}